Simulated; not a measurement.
{"formula": "C16H10CdCl2N10S2", "space_group": "P-1", "property": "orbital make-up of the electronic states", "method": {"name": "r²SCAN+rVV10, with Löwdin's projections of the states", "program": "our DFT code", "known_error": "In our tests on 61 crystals, our DFT code and VASP agreed within 0.05 eV on a centre and 1 point on a share nine times in ten, but another choice of orbitals often changes a share by 10 to 60% of itself, and typically moves a centre by 0.1 eV, or by 0.3 for an early metal's d and 0.7 for a metal's p."}, "notes": ["Our DFT code projects the states on free atoms' orbitals, made orthogonal by Löwdin's method, and our own script averages over energy, so counts and shares are approximate.", "A shell's centre is the mean energy of the middle 80% of its filled states, over all its element's atoms, and its marks are the means around their 10% and 90% points. Its count includes its share of the bonds, so a formally empty shell has one too.", "In our tests against measurement (in arXiv:1505.05245 and arXiv:2007.11150), r²SCAN put the d states of Zn and Cd 1.6 to 3.2 eV too high.", "Energies are from the valence-band top, and states are counted down to −12 eV, or −17 for Cd 4d. A shell may have gaps between its marks, so its centre is a mean and needn't be a level. Weight in a distant band can pull a mark far out, and the centre too.", "The shares of the highest filled and the lowest empty state are means over any states that are degenerate with them. Those within 0.3 eV can differ, since a flatter band nearby can outweigh that state.", "The rest of the states lies in shells that aren't named, such as most elements' outer s, or in no orbital, as between the atoms. Most metals' empty p shells aren't projected on, so their neighbours' counts and shares take in part of that weight.", "The remaining notes are on the crystal's structure and ground state.", "The gap in r²SCAN+rVV10 is typically 20 to 30% too narrow, by our tests."], "caution": "Some of these results are doubtful; see the notes after them.", "values": {"filled_shells": {"Cd 4d": {"electrons_per_atom": 10.0, "centre_eV": -6.85, "lower_mark_eV": -7.6, "upper_mark_eV": -5.2}, "C 2p": {"electrons_per_atom": 2.5, "centre_eV": -5.16, "lower_mark_eV": -9.4, "upper_mark_eV": -1.5}, "N 2p": {"electrons_per_atom": 3.4, "centre_eV": -4.33, "lower_mark_eV": -9.6, "upper_mark_eV": -1.2}, "H 1s": {"electrons_per_atom": 0.7, "centre_eV": -6.5, "lower_mark_eV": -10.2, "upper_mark_eV": -4.1}, "S 3p": {"electrons_per_atom": 4.4, "centre_eV": -1.8, "lower_mark_eV": -5.8, "upper_mark_eV": -0.1}, "Cl 3p": {"electrons_per_atom": 5.1, "centre_eV": -3.1, "lower_mark_eV": -6.5, "upper_mark_eV": -1.4}}, "shares_within_0.3_eV_of_the_valence_band_top_percent": {"S 3p": 68, "N 2p": 26, "Cd 4d": 2, "C 2p": 2, "the rest": 2}, "shares_within_0.3_eV_of_the_conduction_band_bottom_percent": {"C 2p": 64, "N 2p": 31, "the rest": 5}, "shares_of_the_highest_filled_state_percent": {"S 3p": 68, "N 2p": 26, "Cd 4d": 3, "C 2p": 1, "the rest": 2}, "shares_of_the_lowest_empty_state_percent": {"C 2p": 64, "N 2p": 31, "the rest": 5}}, "structure": {"cell": {"a": 5.709, "b": 7.663, "c": 12.187, "alpha": 107.05, "beta": 90.59, "gamma": 90.99}, "sites": [["Cd", "1a", 0, 0, 0], ["C", "2i", 0.0069, 0.1286, 0.2823], ["C", "2i", 0.0314, 0.394, 0.7127], ["C", "2i", 0.0689, 0.7914, 0.5085], ["C", "2i", 0.1655, 0.7196, 0.3127], ["C", "2i", 0.1673, 0.4044, 0.6207], ["C", "2i", 0.2198, 0.8158, 0.4258], ["C", "2i", 0.2993, 0.0348, 0.7726], ["C", "2i", 0.4993, 0.7625, 0.957], ["N", "2i", 0.1056, 0.9682, 0.8119], ["N", "2i", 0.1156, 0.8811, 0.626], ["N", "2i", 0.1226, 0.3149, 0.5122], ["N", "2i", 0.3125, 0.9855, 0.6601], ["N", "2i", 0.3229, 0.1848, 0.0708], ["H", "2i", 0.0789, 0.4727, 0.7996], ["H", "2i", 0.1696, 0.204, 0.287], ["H", "2i", 0.2774, 0.7309, 0.2438], ["H", "2i", 0.3736, 0.9035, 0.4479], ["H", "2i", 0.4309, 0.1201, 0.8283], ["S", "2i", 0.2532, 0.6905, 0.9972], ["Cl", "2i", 0.414, 0.547, 0.6488]], "relaxed_in": "r²SCAN+rVV10", "starting_structure": "a measured one from the Crystallography Open Database"}, "ground_state": {"method": "r²SCAN+rVV10", "program": "our DFT code", "energy_above_hull_meV_per_atom": 308, "magnetic_order": "none"}, "notes_on_the_results": {"notes": ["What a shell has below the lowest energy that is counted, as in the 2s bands of N, O and F, is left out, so its count can be short. That limit may run through a band here, so the marks and centres of H 1s may depend on it.", "The remaining notes are on the crystal's structure and ground state.", "Its volume ends 5% smaller than in the measured structure from which it began. The calculation leaves out thermal and zero-point expansion."]}, "run_times": {"this_property": ["Our DFT code, r²SCAN+rVV10 single point with density of states (41 atoms, 60 k-points, 400-point k-mesh for the density of states): 96 s on 16 vCPUs (AMD EPYC)."]}}